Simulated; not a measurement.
{"material": "amorphous SiO₂/largely crystalline HfO₂ with an oxide layer of 50% Na and 50% Ti", "family": "dipole layers between amorphous silica and largely crystalline hafnia", "design": {"dopant": "Ti", "codopant": "Na", "share": 50}, "added_cations_1e14_per_cm2": {"Na": 3.63, "Ti": 3.63}, "method": "Learned potentials made this structure. NEP89 quenched the two films, and PET-MAD relaxed them, and then, with every mass set to 25 u, melted the middle of the stack at 5000 K, held it at 3200 K for 4.5 ps, cooled it to 1400 K in 9 ps and then to 100 K, and relaxed it. r²SCAN at 500 eV (PAW, Γ point, dipole correction) then relaxed it for up to 12 steps, towards 0.12 eV/Å. Atoms tagged 0 stayed where the potentials put them, and those tagged 2 moved as one body. The undoped stacks' and crystalline oxides' values were calculated beforehand in the DFT code, with the same PAW files. A threshold shift is the vacuum step of a blank, which is the same stack with a layer of HfO₂, less this stack's.", "check_against_measurements": "This method missed its check: for six elements, differences between mean shifts were 0.32 V off, where 0.25 was allowed and predicting no change gives 0.44. That supports a large change's direction, and not its size. The other quantities are unchecked. No measured shift was compared for Na. Measured with Ti alone, in other stacks: about +0.25 V for 1 nm of its oxide (Maeng et al., Applied Physics Letters 96, 082905, 2010).", "limits": "There is no silicon channel, gate metal or fixed charge, and the layer was put at the interface by hand. The potentials have no explicit long-range electrostatics. PET-MAD's energies favour large dipoles more than r²SCAN's do, so it probably exaggerates differences between layers. The slab's free faces can set its gap. The melt's height is fixed by an assumed volume for each oxide, which the added thickness mostly repeats.", "note": "This is one small glass. Its step scatters from glass to glass by 0.6 to 1.2 V, depending on the layer, so only the mean of many is a prediction. A state's shares are as the DFT code divides it among the atoms, and another division would give other shares.", "zero_of_the_shifts": "The blank only adds HfO₂ to HfO₂, which should shift nothing, yet its vacuum step lies 0.26 ± 0.05 V from that of the stack with no layer, for an unknown cause. So the zero of these shifts is unsure by about that much, and those from the blank were mostly more negative than the measured ones.", "threshold_shift_of_all_cells_V": {"mean": -0.97, "standard_error": 0.075, "cells": 127, "mean_from_the_stack_with_no_layer": -0.704}, "r2SCAN": {"vacuum_step_hafnia_less_silica_eV": 0.566, "slab_gap_eV": 2.273, "highest_filled_state_shares": {"O": 0.96, "Si": 0.0, "Hf": 0.04, "Na": 0.0, "Ti": 0.0}, "lowest_empty_state_shares": {"O": 0.22, "Si": 0.02, "Hf": 0.0, "Na": 0.0, "Ti": 0.75}, "threshold_shift_V": -1.737, "largest_force_left_eV_per_angstrom": 0.11, "dopants": {"Na": {"effective_coordination_number": 4.53, "oxygen_bond_angstrom": 2.379, "share_of_its_oxygens_on_Si": 0.42, "share_of_its_oxygens_on_Hf": 0.68}, "Ti": {"effective_coordination_number": 4.39, "oxygen_bond_angstrom": 1.879, "share_of_its_oxygens_on_Si": 0.37, "share_of_its_oxygens_on_Hf": 0.68}}, "Si_O_Si_bridges": 42, "oxygens_on_one_Si": 12, "O_O_bonds": 0}, "structure_from_the_learned_potentials": {"cell_angstrom": [10.5, 10.5, 28.0], "elements": "O O O O O Si Si O O O O O O O Si O O Si O O O Si Si Si Si O O Si O O O Si O Si O O O O O O O Si O O O Si O Si O O Si Si O O Si O Si O O Si Si O O O Si O Si O O Si O Si Hf Hf Hf Hf Hf O O O O Hf O O Hf O Hf Hf Hf O O O O Hf O Hf O O O O O O O O O O O O O O O Hf Hf O Hf O Hf O O O Hf O Hf O O O O Hf O Hf O Hf Hf Hf O O O O O O O O O Hf O O Na Na O O O Ti Na O Na O O Ti O Ti Ti O", "tags": "111011110011111000011110100010110000011011011000010000010010110001100001212121212122212122111222111222212211211212212212111122111111212212212211111111111111111111", "positions_angstrom": [[2.078, 5.081, 14.859], [2.716, 7.589, 10.306], [1.965, 4.527, 9.908], [6.349, 4.383, 5.57], [6.96, 8.971, 9.108], [4.853, 10.272, 13.187], [1.24, 3.695, 11.228], [0.411, 9.718, 15.212], [3.03, 7.819, 5.922], [0.044, 4.913, 8.301], [0.332, 0.537, 9.287], [7.697, 5.058, 11.036], [7.751, 10.219, 11.461], [5.167, 6.25, 11.312], [1.672, 6.595, 14.437], [4.617, 9.996, 6.091], [5.6, 1.878, 5.576], [1.66, 4.864, 8.357], [2.139, 3.711, 7.325], [2.175, 4.175, 12.411], [7.462, 7.61, 11.261], [5.711, 2.457, 11.666], [2.488, 8.826, 9.269], [7.954, 4.515, 5.834], [6.699, 6.301, 10.74], [3.749, 8.804, 8.271], [10.024, 2.492, 7.256], [2.183, 3.877, 5.704], [5.234, 2.654, 10.089], [4.959, 3.397, 7.65], [8.76, 0.913, 13.767], [8.52, 3.641, 11.027], [3.728, 3.622, 5.274], [8.817, 10.15, 5.97], [9.662, 0.844, 5.239], [1.021, 2.878, 5.108], [1.15, 9.013, 8.269], [5.068, 1.045, 12.169], [6.437, 6.408, 9.105], [2.187, 6.271, 7.762], [10.098, 3.887, 11.564], [1.828, 1.018, 9.748], [5.723, 0.973, 8.049], [9.414, 8.777, 9.914], [2.515, 10.128, 10.248], [6.803, 7.678, 8.121], [1.872, 5.429, 5.295], [10.202, 9.527, 8.753], [5.679, 7.827, 6.952], [4.508, 8.958, 12.252], [5.149, 3.364, 6.022], [10.038, 2.383, 5.628], [9.385, 9.998, 7.472], [8.171, 4.303, 7.45], [5.798, 0.552, 6.467], [3.113, 1.628, 8.808], [9.48, 3.697, 8.198], [8.848, 3.365, 5.088], [7.379, 2.64, 11.686], [4.233, 8.568, 6.757], [7.878, 8.957, 10.474], [8.872, 3.091, 9.549], [7.244, 10.468, 6.087], [8.555, 5.945, 5.318], [9.135, 7.288, 6.037], [1.534, 2.142, 10.867], [4.689, 2.079, 8.673], [8.223, 7.359, 7.396], [0.26, 7.228, 6.215], [1.817, 6.752, 6.25], [8.934, 8.699, 5.236], [7.929, 10.195, 13.123], [1.195, 1.346, 22.476], [5.065, 4.603, 18.802], [3.789, 3.096, 21.391], [2.848, 6.649, 17.418], [9.038, 6.596, 21.368], [3.808, 3.095, 19.274], [2.673, 4.845, 21.095], [9.254, 6.596, 19.29], [7.918, 4.847, 21.083], [1.647, 3.247, 15.922], [5.16, 3.1, 22.864], [7.602, 10.09, 22.901], [6.454, 1.345, 22.487], [9.215, 3.405, 19.186], [3.79, 6.598, 21.388], [7.949, 3.412, 17.562], [9.036, 10.096, 21.367], [2.346, 3.094, 22.912], [3.708, 8.517, 17.262], [9.761, 7.887, 17.177], [4.174, 6.608, 19.157], [6.455, 4.846, 22.484], [10.404, 3.096, 22.843], [1.199, 4.844, 22.478], [1.268, 1.278, 16.3], [6.965, 3.905, 15.775], [3.386, 2.953, 14.814], [5.199, 1.352, 20.905], [5.2, 8.346, 20.904], [7.603, 6.596, 22.898], [2.345, 6.596, 22.904], [1.32, 9.451, 17.968], [7.919, 8.346, 21.08], [10.446, 1.35, 20.886], [6.16, 0.051, 17.874], [3.663, 0.934, 17.045], [10.447, 8.35, 20.888], [9.309, 9.92, 19.12], [7.276, 8.495, 18.568], [6.456, 8.344, 22.482], [7.998, 6.847, 17.618], [7.603, 3.097, 22.9], [1.198, 8.347, 22.475], [9.247, 5.016, 17.163], [3.788, 10.099, 21.387], [5.159, 10.099, 22.859], [10.344, 2.969, 15.15], [2.344, 10.097, 22.908], [2.376, 10.01, 16.304], [1.308, 6.776, 18.681], [4.694, 1.305, 18.667], [4.064, 10.021, 19.361], [10.405, 6.597, 22.842], [5.159, 6.598, 22.864], [6.887, 5.216, 18.21], [5.22, 8.469, 18.687], [1.54, 4.401, 17.54], [5.965, 5.617, 15.766], [8.323, 9.735, 16.102], [9.507, 8.19, 15.11], [9.036, 3.097, 21.368], [10.495, 4.986, 18.752], [2.671, 1.348, 21.093], [10.447, 4.844, 20.89], [0.084, 6.72, 14.229], [2.674, 8.35, 21.094], [5.197, 4.851, 20.905], [4.266, 5.122, 16.996], [10.403, 10.102, 22.841], [7.918, 1.346, 21.089], [6.119, 2.812, 18.28], [9.82, 1.003, 15.498], [6.398, 10.142, 13.765], [2.546, 6.987, 13.097], [5.853, 9.119, 15.692], [4.48, 4.963, 9.487], [3.904, 10.296, 14.484], [8.605, 1.518, 17.091], [4.754, 5.625, 14.241], [0.127, 8.444, 18.764], [5.238, 1.855, 15.492], [7.875, 6.723, 15.513], [9.181, 4.856, 14.759], [8.639, 8.804, 13.458], [5.907, 7.265, 16.991], [7.991, 10.202, 17.826], [2.104, 7.533, 15.698], [3.618, 4.263, 13.639], [3.74, 7.414, 11.829], [4.99, 3.578, 12.541]]}, "structure_after_r2SCAN": {"cell_angstrom": [10.5, 10.5, 28.0], "elements": "O O O O O Si Si O O O O O O O Si O O Si O O O Si Si Si Si O O Si O O O Si O Si O O O O O O O Si O O O Si O Si O O Si Si O O Si O Si O O Si Si O O O Si O Si O O Si O Si Hf Hf Hf Hf Hf O O O O Hf O O Hf O Hf Hf Hf O O O O Hf O Hf O O O O O O O O O O O O O O O Hf Hf O Hf O Hf O O O Hf O Hf O O O O Hf O Hf O Hf Hf Hf O O O O O O O O O Hf O O Na Na O O O Ti Na O Na O O Ti O Ti Ti O", "tags": "111011110011111000011110100010110000011011011000010000010010110001100001212121212122212122111222111222212211211212212212111122111111212212212211111111111111111111", "positions_angstrom": [[2.537, 5.077, 14.937], [2.732, 7.613, 10.316], [1.939, 4.506, 9.909], [6.349, 4.383, 5.57], [6.969, 8.971, 9.113], [5.177, 10.222, 13.175], [1.324, 3.702, 11.297], [0.848, 9.647, 15.012], [3.03, 7.819, 5.922], [0.044, 4.913, 8.301], [0.339, 0.536, 9.3], [7.772, 5.042, 11.0], [7.907, 10.204, 11.425], [5.249, 6.273, 11.278], [2.148, 6.585, 14.46], [4.617, 9.996, 6.091], [5.6, 1.878, 5.576], [1.66, 4.864, 8.357], [2.139, 3.711, 7.325], [2.379, 4.167, 12.387], [7.51, 7.588, 11.248], [5.898, 2.444, 11.646], [2.486, 8.832, 9.268], [7.954, 4.515, 5.834], [6.774, 6.274, 10.688], [3.749, 8.804, 8.271], [10.024, 2.492, 7.256], [2.183, 3.877, 5.704], [5.36, 2.531, 10.085], [4.959, 3.397, 7.65], [9.087, 0.86, 13.68], [8.638, 3.656, 11.056], [3.728, 3.622, 5.274], [8.817, 10.15, 5.97], [9.662, 0.844, 5.239], [1.021, 2.878, 5.108], [1.15, 9.013, 8.269], [5.308, 1.106, 12.32], [6.51, 6.396, 9.078], [2.187, 6.271, 7.762], [10.188, 3.923, 11.635], [1.835, 1.034, 9.769], [5.723, 0.973, 8.049], [9.441, 8.71, 9.872], [2.529, 10.14, 10.237], [6.803, 7.678, 8.121], [1.872, 5.429, 5.295], [10.202, 9.527, 8.753], [5.679, 7.827, 6.952], [4.79, 9.042, 12.091], [5.149, 3.364, 6.022], [10.038, 2.383, 5.628], [9.385, 9.998, 7.472], [8.171, 4.303, 7.45], [5.798, 0.552, 6.467], [3.13, 1.676, 8.852], [9.48, 3.697, 8.198], [8.848, 3.365, 5.088], [7.543, 2.621, 11.71], [4.233, 8.568, 6.757], [7.925, 8.926, 10.459], [8.975, 3.094, 9.582], [7.244, 10.468, 6.087], [8.555, 5.945, 5.318], [9.135, 7.288, 6.037], [1.546, 2.139, 10.905], [4.716, 2.092, 8.67], [8.223, 7.359, 7.396], [0.26, 7.228, 6.215], [1.817, 6.752, 6.25], [8.934, 8.699, 5.236], [8.244, 10.139, 13.067], [1.855, 1.282, 22.38], [5.662, 4.55, 18.711], [4.45, 3.033, 21.295], [3.547, 6.705, 17.323], [9.698, 6.533, 21.272], [4.439, 3.041, 19.188], [3.334, 4.781, 20.999], [9.903, 6.548, 19.174], [8.578, 4.784, 20.987], [2.155, 3.065, 15.865], [5.821, 3.037, 22.768], [8.263, 10.027, 22.805], [7.115, 1.281, 22.391], [9.769, 3.322, 19.091], [4.451, 6.534, 21.292], [8.551, 3.334, 17.468], [9.696, 10.032, 21.271], [3.007, 3.03, 22.816], [4.374, 8.536, 17.157], [10.301, 7.864, 17.039], [4.797, 6.577, 19.065], [7.115, 4.782, 22.388], [11.065, 3.032, 22.747], [1.86, 4.78, 22.382], [1.76, 1.13, 16.198], [7.533, 3.86, 15.651], [3.886, 2.943, 14.693], [5.86, 1.289, 20.809], [5.86, 8.283, 20.808], [8.264, 6.533, 22.802], [3.006, 6.533, 22.808], [1.932, 9.28, 17.871], [8.58, 8.282, 20.984], [11.107, 1.286, 20.79], [6.77, -0.039, 17.857], [4.247, 0.899, 16.921], [11.108, 8.286, 20.792], [9.947, 9.842, 19.001], [7.916, 8.41, 18.496], [7.117, 8.28, 22.386], [8.615, 6.752, 17.532], [8.263, 3.034, 22.804], [1.859, 8.284, 22.379], [9.856, 4.938, 17.061], [4.448, 10.036, 21.291], [5.819, 10.036, 22.763], [10.881, 2.85, 15.003], [3.005, 10.033, 22.812], [2.941, 9.941, 16.2], [1.918, 6.605, 18.44], [5.268, 1.249, 18.566], [4.671, 9.966, 19.266], [11.066, 6.534, 22.746], [5.819, 6.534, 22.768], [7.484, 5.127, 18.094], [5.879, 8.448, 18.634], [2.022, 3.952, 17.574], [6.545, 5.573, 15.681], [8.793, 9.682, 15.972], [9.935, 8.161, 14.977], [9.696, 3.033, 21.272], [11.114, 4.85, 18.663], [3.332, 1.285, 20.997], [11.108, 4.781, 20.794], [0.585, 6.699, 14.179], [3.334, 8.286, 20.998], [5.858, 4.787, 20.809], [4.833, 5.08, 16.914], [11.063, 10.038, 22.745], [8.579, 1.282, 20.993], [6.679, 2.742, 18.081], [10.301, 0.913, 15.347], [6.717, 10.045, 13.73], [3.018, 6.86, 13.082], [6.308, 9.175, 15.737], [4.126, 4.511, 10.458], [4.206, 10.124, 14.439], [9.182, 1.434, 16.99], [5.251, 5.536, 14.212], [0.706, 8.319, 18.662], [5.872, 2.115, 15.527], [8.423, 6.636, 15.415], [9.747, 4.779, 14.66], [8.998, 8.753, 13.325], [6.498, 7.206, 16.927], [8.598, 10.1, 17.748], [2.691, 7.577, 15.615], [3.959, 4.343, 13.633], [3.936, 7.52, 11.718], [5.16, 3.688, 12.31]]}, "run_times": ["melt and quench of 2 cells with the learned potential PET-MAD, 64 runs (162 atoms): 1,758 to 5,861 s each on 4 vCPUs (AMD EPYC, Intel Xeon).", "r²SCAN relaxation, 127 runs (162 atoms): 90 to 885 s each on 16 vCPUs (AMD EPYC, Intel Xeon).", "HSE06 single point, 4 runs (162 atoms): 445 to 780 s each on 16 vCPUs (AMD EPYC, Intel Xeon)."]}